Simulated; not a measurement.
{"film": "amorphous Ga–Zn oxide (Ga:Zn = 1:1)", "defect": "one added H", "method": "Plane-wave PAW DFT in VASP 6.6.1, with the potentials In_d, Ga_d_GW, Zn, O and H, at 450 eV, in a periodic amorphous cell of about 72 metal atoms, made self-consistent at the one k-point (¼, ¼, ¼). Each run begins with a rough one in PBEsol, which in a charged cell gives a BRMIX warning, as it starts from neutral atoms. Every run is a single point at a structure that r²SCAN relaxed in our DFT code, in a cell that a learned potential had quenched. A defect's structure is a minimum from a search about one site. It needn't be the lowest there, nor its charge the stable one. The cell has one defect for about 100 O, and a uniform background cancels any charge. Its O are matched to the perfect film's by the least movement, which also names any vacant site, and a distance from the defect is from the nearest of that site and its H. The O K edge is the absorption of X-rays by one O's 1s electron, in the dipole approximation, as the mean of three polarisations. The cell is made self-consistent, without spin, with a whole 1s electron or half of one taken from that O and from the cell, in the meta-GGA r²SCAN or LAK. With that density held, the empty levels are found at four special k-points. A line's energy is its level, plus the cost in total energy of the whole hole in the same functional, plus one constant for each method, which puts crystalline ZnO's highest peak at 537.6 eV, the median of seven published spectra, which span 1.1 eV. Lines are Gaussians, 1 eV wide at half height, and there are no vibrations or excitations of a second electron. Everything is for 528 to 548 eV. The edge is where the cross-section first reaches 0.25 Mb, the mean energy is weighted by it, and a peak is a maximum that stands out by 3% of the highest. An initial-state shift is the depth of r²SCAN's 1s level with no hole, less the mean in the perfect cell. For that, the levels of the half of the atoms that lie furthest from the defect are aligned with the perfect cell's. The O is the hydroxyl's, or at a vacancy the one within 4 Å whose level the vacancy changes most, up or down. It's compared with the O at the same site of the perfect film. A film's spectrum would be the mean over all its O. The initial-state shifts aren't corrected for the charged defect's periodic images or background. In, Ga and Zn count as bonded to O within 2.65, 2.35 and 2.5 Å, and to H within 2.45, 2.2 and 2.25, and H to O within 1.3.", "film's_making": "The film is modelled by 8 cubic, periodic and stoichiometric cells of 162 atoms, with no surface and no hydrogen of their own. A learned potential cooled each from a melt, at 10 K/ps from 1,900 to 700 K, at no pressure. r²SCAN relaxed the cells to zero pressure, though a cube keeps a shear stress of about 1 GPa, and aged them: it put a vacancy (neutral, and +2) or a proton at each O, or a hydride beside each metal atom, relaxed, undid that and relaxed again, and kept any form that was over 0.04 eV lower with no O–O or metal–metal bond. A wider search can still find lower ones. A sputtered or ALD film isn't made so, and its structure may differ.", "known_errors": "At three sites in r²SCAN with a whole hole, a 3×3×3 mesh in place of the four k-points changed the cross-section by 1% on average, and moved the edge and peaks by at most 0.1 eV, though a faint peak can come or go. No larger cell was tried, and no second code has repeated a spectrum.", "lab_check": "Six measured peaks of crystalline β-Ga₂O₃, In₂O₃ and Mg(OH)₂ were compared with our nearest ones. On the scale that we had fixed beforehand, from the highest peaks of ZnO and MgO, r²SCAN's with a whole hole were 1.0 eV off on average, or 30% of the peaks' spacing, which misses our bar of 15%. That matched different peaks of MgO, so after seeing the spectra we set the scale here on ZnO alone. On it the miss is 0.5 eV (15%) with a whole hole in either functional, which is no fresh test. Half a hole does as well on the oxides, but gives no separate first peak in the hydroxide. The heights weren't checked, and we found no measured spectrum of a film like these or of a defect.", "series": "O K edges: added H atoms in amorphous Ga–Zn oxide (Ga:Zn = 1:1)", "cell": {"name": "cell 1, site 151", "atoms_with_no_defect": "Ga36 Zn36 O90", "side_Å": 12.61, "film's_density_g/cm³": 5.17}, "charge": "+1", "hydrogen_is": "a hydroxyl", "atoms_within_4_Å_of_the_defect_or_described_below,_by_their_numbers_in_this_cell,_xyz_in_Å": "H 162: 0.00 0.00 0.00; O 106: -0.19 -0.72 0.62; Zn 53: 2.14 -0.50 0.81; Zn 56: -1.36 -2.01 -0.26; O 83: 1.90 1.40 0.78; Zn 36: -0.76 -0.05 2.37; O 129: 2.05 -1.02 -1.01; O 115: -0.89 2.51 -0.49; Zn 66: -2.29 1.29 -0.97; O 145: -2.70 -0.63 -1.15; O 155: -1.86 1.59 2.09; Zn 70: 1.36 -2.78 -0.98; O 121: -0.10 1.68 -2.97; Ga 6: -1.15 3.05 1.22; O 76: -0.47 -3.11 -1.51; O 111: 0.77 0.67 3.36; Ga 3: 1.52 2.05 2.42; Zn 43: 2.79 2.45 -0.59; Ga 17: 0.03 3.23 -1.94; O 91: 2.61 -1.74 2.19; O 130: -1.86 -1.52 3.13; Ga 16: 3.28 -0.50 -2.21", "O": "atom 106", "is": "a hydroxyl's O", "neighbours_(and_how_many_O_each_metal_has)": "Zn at 1.95 Å (4 O), Zn at 1.95 Å (4 O), Zn at 2.35 Å (4 O); H at 0.970 Å", "from_the_defect_Å": 0.97, "in_the_perfect_film": "Zn at 1.84 Å (4 O), Zn at 1.85 Å (4 O), Zn at 1.94 Å (4 O)", "moved_from_there_Å": 0.32, "initial-state_shift_in_r²SCAN_eV": 1.03, "of_which_the_change_from_the_perfect_film_eV": 2.1, "absorption_in_the_perfect_film": {"cross-section_in_Mb_at_every_0.5_eV_from_528_eV": {"r²SCAN, whole hole": "0.00 0.00 0.00 0.00 0.01 0.04 0.09 0.18 0.30 0.44 0.54 0.64 0.78 0.89 0.91 0.90 0.85 0.81 0.82 0.84 0.80 0.75 0.71 0.67 0.56 0.40 0.31 0.34 0.38 0.37 0.32 0.29 0.32 0.37 0.40 0.39 0.36 0.36 0.38 0.38 0.39", "r²SCAN, half a hole": "0.00 0.00 0.00 0.01 0.03 0.07 0.14 0.22 0.31 0.39 0.46 0.57 0.71 0.81 0.85 0.87 0.86 0.90 1.01 1.06 1.01 0.94 0.99 0.96 0.70 0.48 0.45 0.52 0.52 0.43 0.36 0.37 0.41 0.45 0.44 0.40 0.42 0.43 0.42 0.42 0.44", "LAK, whole hole": "0.00 0.00 0.00 0.00 0.02 0.05 0.12 0.21 0.35 0.48 0.57 0.66 0.80 0.87 0.87 0.85 0.81 0.79 0.79 0.79 0.76 0.70 0.67 0.63 0.52 0.38 0.31 0.34 0.37 0.35 0.30 0.28 0.32 0.37 0.40 0.38 0.35 0.36 0.36 0.36 0.38"}, "peaks_in_eV_(and_Mb)": {"r²SCAN, whole hole": "535.0 (0.91), 537.3 (0.84), 542.1 (0.39), 545.1 (0.41)", "r²SCAN, half a hole": "537.5 (1.06), 539.2 (1.01), 541.7 (0.54), 544.6 (0.46)", "LAK, whole hole": "534.6 (0.87), 542.1 (0.37), 545.0 (0.40)"}, "edge_eV": {"r²SCAN, whole hole": 531.82, "r²SCAN, half a hole": 531.65, "LAK, whole hole": 531.66}, "mean_energy_eV": {"r²SCAN, whole hole": 538.58, "r²SCAN, half a hole": 538.87, "LAK, whole hole": 538.48}}, "absorption_with_the_defect": {"cross-section_in_Mb_at_every_0.5_eV_from_528_eV": {"r²SCAN, whole hole": "0.00 0.00 0.00 0.00 0.00 0.00 0.00 0.00 0.00 0.02 0.09 0.19 0.30 0.53 0.90 1.23 1.36 1.48 1.51 1.24 1.00 0.86 0.80 0.79 0.73 0.63 0.52 0.47 0.48 0.47 0.39 0.30 0.29 0.33 0.35 0.34 0.34 0.40 0.48 0.48 0.41", "r²SCAN, half a hole": "0.00 0.00 0.00 0.00 0.00 0.00 0.00 0.00 0.00 0.02 0.05 0.12 0.21 0.32 0.46 0.61 0.77 1.04 1.35 1.41 1.28 1.23 1.23 1.22 1.14 0.93 0.77 0.74 0.72 0.61 0.47 0.39 0.42 0.44 0.39 0.35 0.38 0.49 0.57 0.54 0.47", "LAK, whole hole": "0.00 0.00 0.00 0.00 0.00 0.00 0.00 0.00 0.00 0.04 0.15 0.24 0.35 0.61 0.99 1.27 1.33 1.40 1.35 1.11 0.92 0.81 0.78 0.79 0.71 0.61 0.51 0.46 0.47 0.47 0.40 0.31 0.28 0.32 0.34 0.33 0.33 0.38 0.46 0.47 0.40"}, "peaks_in_eV_(and_Mb)": {"r²SCAN, whole hole": "536.8 (1.53), 547.2 (0.50)", "r²SCAN, half a hole": "537.3 (1.42), 544.3 (0.44), 547.1 (0.57)", "LAK, whole hole": "536.7 (1.41), 547.2 (0.48)"}, "edge_eV": {"r²SCAN, whole hole": 533.82, "r²SCAN, half a hole": 534.21, "LAK, whole hole": 533.59}, "mean_energy_eV": {"r²SCAN, whole hole": 539.29, "r²SCAN, half a hole": 540.06, "LAK, whole hole": 539.2}}, "change_from_the_perfect_film_eV": {"edge": {"r²SCAN, whole hole": 2.01, "r²SCAN, half a hole": 2.56, "LAK, whole hole": 1.92}, "mean energy": {"r²SCAN, whole hole": 0.71, "r²SCAN, half a hole": 1.19, "LAK, whole hole": 0.73}}, "run_times": ["r²SCAN ground state, with core levels and field gradients, in VASP, 2 runs (162 to 163 atoms): 577 to 800 s each on 16 vCPUs (AMD EPYC, Intel Xeon).", "r²SCAN single point with a core hole, and its absorption at that density, in VASP, 2 runs (162 to 163 atoms): 1,342 to 1,721 s each on 16 vCPUs (AMD EPYC, Intel Xeon).", "r²SCAN single point with half a core hole, and its absorption at that density, in VASP, 2 runs (162 to 163 atoms): 1,486 to 1,741 s each on 16 vCPUs (AMD EPYC).", "LAK single point with a core hole, and its absorption at that density, in VASP, 2 runs (162 to 163 atoms): 1,117 to 1,467 s each on 16 vCPUs (Intel Xeon).", "LAK ground state, with core levels and field gradients, in VASP, 2 runs (162 to 163 atoms): 604 to 633 s each on 16 vCPUs (AMD EPYC)."]}